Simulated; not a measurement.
{"series": "Selective deposition: each precursor, with no inhibitor, on two surfaces. The first is bare Mo(110), and the second is chlorinated monoclinic HfO₂(-111), with 2.3 terminal Cl and 6.9 bridging Cl per nm²", "what_changes": "the precursor", "about": "These values are gathered from the members' own records, and the series may have further members that aren't given here. A pair of members is compared in the methods that have both. The methods disagree on it if two put it in opposite orders, each by more than any stated margin, and it's otherwise too close to tell if one is within that margin. Signs are counted likewise. A percentage is null where the mean size is within the margin. Agreement between methods doesn't show that they're right.", "quantities": [{"quantity": "log₁₀ of the precursor's uptake on the first surface over that on the second, at 250 °C", "methods_and_checks": ["Plane-wave PAW DFT, on periodic slabs. Learned potentials quenched any glass and proposed the poses and paths, and r²SCAN+rVV10 refined the lowest, so it gives the structures, bond lengths and charges. The other functionals' energies are single points on those structures, with hybrids only where the slab has a gap. A lower pose or path may exist, and only a few sorts of first reaction were searched. Rates are by transition-state theory, with the precursor at 10 Pa, and some vibrations only estimated. They can't exceed the collisions, so methods that reach that limit agree whatever their barriers. The precursor's uptake is how often an empty site gains it for at least a second. Where the bound molecule stays that long, every collision is assumed to count, less any that a calculated saddle before that state turns back. Otherwise it's the collisions times the chance of its likeliest reaction that leaves its central atom there. It has a range where a product can fall back or carry that atom off, or where the whole molecule, if it ignored its neighbours, would fill most sites but leaves within a second, as the further step that uses that state up takes a second or no time. Where r²SCAN+rVV10 has a by-product leave within that second, its calculated exit is the further step, and gives no range. A method that gives a member such a range has no value for it, so the tallies leave it out, and can overstate the agreement. An H that splits off on a metal is assumed not to return. rev-vdW-DF2 and optB88-vdW are close kin, so their agreement shows little. A star marks what is bound to the surface, and ·H a molecule or ligand that has taken up a hydrogen. This method's transition states missed our check against measurements: r²SCAN+rVV10 put 18 of 19, mostly of small molecules on silicon and metals, lower against the gas than experiments do, and was off by 0.38 eV on average (76% of their mean size, or 3.7 decades in a rate at 250 °C), and rev-vdW-DF2 by 0.30 eV (59%). A second check judged r²SCAN+rVV10's mean errors by pass marks that we fixed beforehand. Its measurements are mostly of small molecules, and its desorptions mostly of weakly bound ones, near 200 K. The 55 free-energy barriers to desorption from metals were 22% off, mostly too high, which passes, but is no better than guessing one value for all (rev-vdW-DF2 was 30% off, mostly too low, and misses). Without Au and Ag r²SCAN+rVV10's error is 32%, which would miss. The 31 on bare oxides and graphite were 18% off, which passes (rev-vdW-DF2 was 29% off, and misses). The 20 prefactors of desorption were 1.5 decades off, mostly too high, which only just passes, but is no better than guessing one value for all. The 16 free-energy barriers to a first reaction on metals were 26% off, mostly too low, which misses (rev-vdW-DF2 was 26% off, mostly too low, and misses). The 14 free-energy barriers to a layer's decomposition on metals were 51% off, mostly too high, which misses, and is no better than guessing one value for all (rev-vdW-DF2 was 50% off, and misses). The worst was four times too high, in a perfect layer that left its fragments no free site, and 3 more layers gave no value. The 10 chances that a precursor reacts at a collision were 4.2 decades off, too high in 8, which misses, and is no better than guessing one value for all (rev-vdW-DF2 was 4.0 decades off, too high in 8, and misses). About half of those references are our estimates from the dose that saturates a face, whereas the calculation is for its best site. The 12 chances that H₂ or CH₄ reacts at a collision with a metal were 1.6 decades off, too high in 12, which passes (rev-vdW-DF2 was 1.0 decades off, too high in 10, and passes). The 43 full layers' densities were 27% off, which misses. On metals the outcome was right for 42 of 43 molecules that react on heating, and 18 of 27 that leave whole, which misses. Another 5 of its slowest cases hadn't ended. No rate was checked for a precursor of Mo, Ru or Hf, on a native oxide, or for any precursor on a layer. Such calculations failed our test of whether they predict a measured selectivity. A kinetic rule, which we fixed beforehand, turned their energies into a call of growth on one surface, on the other, or with no selectivity. It was right for 22 of 50 published cases (44%), where always saying “no selectivity” is right for 25. Of the 25 selective cases it got 6 and had 3 backwards, and it called 9 of the other 25 selective. Where all the functionals agreed it was right for 19 of 38. On 24 further cases it got 11, as does that same guess. This tests the slabs, the energies and that rule together, and says nothing of any one energy's accuracy. The simpler comparisons of rates that are given here weren't tested themselves, and neither they nor the methods' agreement should be read as a forecast of whether or where a film grows. Each surface is one small, ideal patch, which is taken to stay as it is. A rate is that of the most reactive site that was found, however scarce, so a face with few such sites can seem as reactive as one with many. Steps, grain boundaries, dirt, later reactions, the precursor's decomposition in the gas and the growth of nuclei are left out, so a ratio of first steps' rates isn't a film's selectivity."], "members": [{"member": "Mo(CO)₆ [hexacarbonylmolybdenum]", "note": "By r²SCAN+rVV10, on Mo(110) the precursor binds by 5.4 eV and stays, and is assumed to be taken up at every collision, which is an upper limit, as any barrier on its way in is left out. On Mo(110) its bound state already has a bond far longer than in the gas, and so is partly reacted. On chlorinated HfO₂ the precursor is taken up by reacting (Mo(CO)₆ → Mo(CO)₅* + CO), at about 10^-9 s⁻¹. Its calculated uptake is at least tenfold faster on Mo(110) by all 3 methods. Its binding on Mo(110) has these doubts. The bound molecule has a bond far longer than in the gas (Mo–C, by 22%), so it's only loosely called whole.", "r²SCAN+rVV10": 13.3, "rev-vdW-DF2": 14.1, "optB88-vdW": 11.8}, {"member": "MoCl₅ [molybdenum pentachloride]", "note": "By r²SCAN+rVV10, on Mo(110) the precursor binds by 6.8 eV and stays, and is assumed to be taken up at every collision, which is an upper limit, as any barrier on its way in is left out. On chlorinated HfO₂ the precursor soon desorbs, and has no reaction, as far as our few DFT runs show, that leaves its central atom there. Its binding on Mo(110) has these doubts. The search for poses also met a reacted state (MoCl₅ → MoCl₃* + Cl* + Cl*) at about -7.7 eV in r²SCAN+rVV10, below the bound molecule and every product on the surface that is given. No path to it is given, so the molecule may be held more firmly than these values and rates suggest."}, {"member": "MoF₆ [molybdenum hexafluoride]", "note": "By r²SCAN+rVV10, on Mo(110) the precursor binds by 3.4 eV and stays, and is assumed to be taken up at every collision, which is an upper limit, as any barrier on its way in is left out. On chlorinated HfO₂ the precursor soon desorbs, and has no reaction, as far as our few DFT runs show, that leaves its central atom there."}, {"member": "MoOCl₄ [tetrachlorooxomolybdenum]", "note": "By r²SCAN+rVV10, on Mo(110) the precursor is taken up by reacting (MoOCl₄ → MoOCl₃* + Cl*), at about 10^4 s⁻¹. On Mo(110) DFT didn't search for a barrier on the way to that path's start, so the rate may be too high. On chlorinated HfO₂ the precursor is taken up by reacting (Cl* + MoOCl₄ → MoOCl₅*, bound by one of its O in the place of that Cl), at under 10^-10 s⁻¹, or at about 10^-5 s⁻¹ if that product, which can fall back, is used up at once. Its calculated uptake is at least tenfold faster on Mo(110) by all 3 methods. Its binding on Mo(110) has these doubts. No bound state of the whole molecule was found. The search for poses also met a reacted state (MoOCl₄ → MoOCl* + Cl* + Cl* + Cl*) at about -8.4 eV in r²SCAN+rVV10, below the bound molecule and every product on the surface that is given. No path to it is given, so the molecule may be held more firmly than these values and rates suggest. Its reaction on Mo(110) has these doubts. "}, {"member": "MoO₂Cl₂ [dichlorodioxomolybdenum]", "note": "By r²SCAN+rVV10, on Mo(110) the precursor binds by 5.1 eV and stays, and is assumed to be taken up at every collision, which is an upper limit, as any barrier on its way in is left out. On Mo(110) its bound state already has a bond far longer than in the gas, and so is partly reacted. On chlorinated HfO₂ the precursor is taken up by reacting (Cl* + MoO₂Cl₂ → MoO₂Cl₃*, bound by one of its O in the place of that Cl), at about 10^-10 s⁻¹, or at about 10^-3 s⁻¹ if that product, which can fall back, is used up at once. Its calculated uptake is at least tenfold faster on Mo(110) by all 3 methods. Its binding on Mo(110) has these doubts. The bound molecule has a bond far longer than in the gas (Mo–Cl, by 27%), so it's only loosely called whole. The single point of the bound molecule has a force of 0.18 eV/Å, where the run that made its structure had 0.02. That run had no spin, and the single point has moments."}]}, {"quantity": "the precursor's binding energy on the first clean surface less that on the second, in eV, which is negative where the first binds it more strongly"}]}